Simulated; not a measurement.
{"formula": "Ba2HfF8", "space_group": "Cm", "property": "spontaneous polarisation and its reversal", "method": {"name": "r²SCAN, by the Berry phase along a path from a relaxed non-polar structure, at 0 K", "program": "The DFT code, with our own scripts for that structure, the path, the branch and the barrier", "known_error": "In our tests on 22 ferroelectric phases, the polarisation at 0 K was typically 28% from the one measured at finite temperature and usually too high, by half or more in all five with barriers under 5 meV per atom. At worst it was 6.6 times the measured one in SrBi₂Ta₂O₉ and 3.5 times in Sn₂P₂S₆, or 1.9 and 2.3 times other published values, which we took up only after seeing those misses. No measurement tests the barrier or the field."}, "notes": ["The polarisation is the change from the reference, a non-polar structure halfway to the reversed crystal, on the one branch that the Berry phase follows over 6 points of a path from there to the crystal, which are interpolated and not relaxed. It is the charge that this route carries, and one that moves other atoms, or turns whole molecules, can give another size or the opposite sign.", "The components add as vectors along the cell's oblique axes, and so aren't projections.", "The reference was relaxed with its symmetry held, and is given with its own axes, origin and order of sites.", "The reference is the top of the path. Another route could be easier.", "The ideal field comes from the path's steepest slope of the energy against the polarisation, with the whole crystal turning over at once. Real crystals switch at far lower fields, by moving the walls between domains, if they don't break down first.", "References were sought only in the crystal's primitive cell. An antipolar order that needs a larger cell wasn't tried, and could lie far lower, even below the crystal.", "Beside a near reference, a far one is taken for the top of the polar well only where a firm path with a low barrier leads to it.", "The values leave out spin–orbit coupling.", "The remaining notes are on the crystal's structure and ground state.", "The gap of a halide in r²SCAN is typically 25 to 35% too narrow, by our tests."], "caution": "Some of these results are doubtful; see the notes after them.", "structure": {"cell": {"a": 6.472, "b": 15.354, "c": 4.185, "beta": 125.24}, "sites": [["Ba", "4b", 0, 0.1666, 0], ["Hf", "2a", 0.4895, 0, 0.0736], ["F", "2a", 0.1767, 0, 0.0805], ["F", "2a", 0.6103, 0, 0.6642], ["F", "4b", 0.0032, 0.271, 0.4946], ["F", "4b", 0.2701, 0.4101, 0.305], ["F", "4b", 0.2982, 0.1046, 0.748]], "relaxed_in": "r²SCAN", "starting_structure": "a calculated one from the Alexandria database"}, "values": {"spontaneous_polarisation_μC_per_cm2": 17.1, "switching_barrier_upper_bound_meV_per_atom": 29.4, "polar_well_depth_upper_bound_meV_per_atom": 29.4, "ideal_switching_field_upper_bound_MV_per_cm": 37.3, "its_components_along_the_axes_μC_per_cm2": {"a": 1.8, "c": 18.1}, "quanta_between_branches_μC_per_cm2": {"a": 61.1, "c": 39.5}, "shifts_along_the_polarisation_Å": {"Ba": 0.05, "Hf": 0.4, "F1": -0.03, "F2": -0.23, "F3": 0.02, "F4": -0.09, "F5": 0.2}, "reference_band_gap_eV": 7.09, "reference_energy_above_the_crystal_meV_per_atom": 29.4, "reference_structure": {"space_group": "C2/m", "cell": {"a": 6.461, "b": 15.086, "c": 4.475, "beta": 127}, "sites": [["Ba", "4g", 0, 0.3333, 0], ["Hf", "2a", 0, 0, 0], ["F", "4h", 0, 0.2318, 0.5], ["F", "4i", 0.2224, 0, 0.8208], ["F", "8j", 0.238, 0.0995, 0.3154]]}}, "ground_state": {"method": "r²SCAN", "program": "dft", "energy_above_hull_meV_per_atom": 59, "magnetic_order": "none"}, "notes_on_the_results": {"notes": ["The shifts of the crystal's sites run from the reference to the crystal, and are measured from the mean of the F atoms. The largest shift in any direction is 0.58 Å, of F.", "The path has a gap at every point that was calculated.", "Another reference, in space group Immm, lies 79.4 meV per atom above the crystal. Its unrelaxed path's barrier is 79.4 meV per atom. By that route the polarisation would be 27.8 μC/cm² along [−1 0 −0.09], since other atoms end in other places, and so more or less charge is carried across the crystal.", "Another reference, in space group Immm, lies 209 meV per atom above the crystal. Its unrelaxed path's barrier is 209 meV per atom. By that route the polarisation would be 55.6 μC/cm² along [0.71 0 1], since other atoms end in other places, and so more or less charge is carried across the crystal.", "The search went on to far references, which take a large shear, or a shift of over 1.2 Å for some atom or 0.56 Å as a root mean square. Their paths' values are printed only for comparison, since a real crystal may well not switch by so long a route.", "A far one, in space group P-1, lies 26.1 meV per atom above the crystal. Its unrelaxed path's barrier is 244 meV per atom, and it carries 48.0 μC/cm².", "The remaining notes are on the crystal's structure and ground state.", "The crystal lies 59 meV per atom above another structure of this formula, one built by analogy with a form of Ba₂ZrF₈, in space group Pnma."]}, "run_times": {"this_property": ["r²SCAN relaxation, 6 runs (11 atoms): from 13 s (60 k-points, 2 steps) to 38 s (60 k-points, 9 steps) on 4 vCPUs (Intel Xeon), summing to 2.7 min.", "r²SCAN relaxation, 2 runs (11 atoms, 72 k-points): 7 s (2 steps) and 20 s (13 steps) on 16 vCPUs (AMD EPYC).", "r²SCAN single point, 3 runs (11 atoms): from 29 s (240 k-points) to 44 s (216 k-points) on 4 vCPUs (Intel Xeon), summing to 1.9 min.", "r²SCAN single point (11 atoms, 240 k-points): 9 s on 16 vCPUs (AMD EPYC).", "r²SCAN single point with band energies, 3 runs (11 atoms): from 8 s (60 k-points, bands at 112 k-points) to 8 s (72 k-points, bands at 98 k-points) on 16 vCPUs (AMD EPYC), summing to 24 s.", "r²SCAN single point with band energies, 6 runs (11 atoms): from 11 s (64 k-points, bands at 16 k-points) to 29 s (60 k-points, bands at 30 k-points) on 4 vCPUs (Intel Xeon), summing to 2.1 min.", "r²SCAN single point with Berry-phase polarisation, 15 runs (11 atoms): from 15 s (6×6×6 k-mesh) to 80 s (7×7×7 k-mesh) on 4 vCPUs (Intel Xeon), summing to 10 min.", "r²SCAN single point with Berry-phase polarisation, 13 runs (11 atoms): from 8 s to 17 s (both of those: 6×6×6 k-mesh) on 16 vCPUs (AMD EPYC), summing to 2.7 min.", "Together these used 2.1 vCPU-hours."]}}